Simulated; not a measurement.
{"what": "the O 1s, W 4f and Zr 3d XPS lines at a defect", "defect": "interstitial O", "place": "1.9 Å from the electrode's outer plane at interface 1", "stack": "orthorhombic Hf₀.₅Zr₀.₅O₂ between W(001) electrodes with 6.0 more O per nm²", "series": ["XPS lines: Interstitial O, in a stack of orthorhombic Hf₀.₅Zr₀.₅O₂ between W(001) electrodes with 6.0 more O per nm², by its depth", "XPS lines: Interstitial O at the interface, for orthorhombic Hf₀.₅Zr₀.₅O₂ between electrodes, by the electrode", "XPS lines: Interstitials at interface 1, in a stack of orthorhombic Hf₀.₅Zr₀.₅O₂ between W(001) electrodes with 6.0 more O per nm², by the element"], "model": "The clean cell has 274 atoms and an area of 133 Å², with sides of 11.4 and 11.7 Å. It repeats the electrode and the oxide with no vacuum, so it's a shorted capacitor with two interfaces, whose outer planes of metal are 18.6 Å apart. The electrode is 6 atomic planes of bcc W(001). It's strained by +3.0% and −1.2% in the plane, to fit the oxide, which has r²SCAN's lattice. The oxide has 8 O atoms beyond its formula for each interface. Its interior is polarised across the layers, from interface 2 towards interface 1, and its planes of Hf and Zr alternate. From interface 1 to 2, its planes of 10 cations have 18, 20, 20, 20, 20, 20 and 18 O atoms before, between and after them. The learned potential PET-MAD annealed its faces from 2200 K, with springs that kept the electrode whole and the layers from mixing. r²SCAN took the lowest of 3 such stacks, tried 14 local disturbances on it (none of the last round lowered it by over 0.06 eV), and relaxed its atoms and period. It is one model, and a real interface has many structures. ", "method": "XPS binding energies by ΔSCF in VASP 6.6.1, with plane waves to 420 eV and PAW potentials, in the meta-GGA r²SCAN, the meta-GGA LAK and the GGA PBEsol, each self-consistent. A binding energy is the total energy with one core electron taken from one atom, less the ground state's, with the atoms held. The valence electrons relax about the hole. The hole is spherical and has no spin, and the other core electrons are frozen, so there are no multiplets, spin–orbit splittings, satellites or widths. The structures were relaxed beforehand in our DFT code's r²SCAN. The runs have the one k-point (¼, ¼, 0), 0.2 eV of Gaussian smearing and no spin. The electron goes to the Fermi level, so the cell stays neutral. The hole's periodic images are removed by this study's own model of a Gaussian charge between grounded plates, with the oxide's calculated optical permittivity. The metal's electrons screen the hole, partly on its own atom, whose gain is counted in the bands within about 1 eV of the Fermi level. Holes are made only in the metal and within about 5.5 Å of it, since in so small a cell a further one and its images can pull the oxide's conduction band down to the Fermi level. The defect has the lowest form that a search found near its site, from starts that were built by rule or proposed by learned potentials. It's named as it was built, and its bonds show what it became. Only a few of the added and near atoms have a hole. Most near ones were picked for a bond to an added atom or for the largest change of their potential in our DFT code, so they aren't typical. The Fermi level sets its charge. Its own images are removed by that model too, with the static permittivity and a charge that is fitted to the far atoms' levels. The PAW files are Hf_sv_GW, O, W_sv_GW and Zr_sv. Where mixing didn't settle, a run went on by direct minimisation, and any error from FEXCP is that first try's.", "known_errors": "Against measurements, this study's HSE06 values (r²SCAN's at metals) were off on average by 0.32 eV (28.4%) in 55 shifts of atoms at interfaces or defects (with the right sign in 50 of the 51 of 0.3 eV or more), 0.33 eV (12.1%) in 16 shifts between layers (with the right sign in 16 of the 16 of 0.3 eV or more) and 0.42 eV (42% of a typical shift of 1 eV) in 38 lines counted from another element's or from a metal's Fermi level. Our marks are 25% with nine right signs in ten for each of the first two groups, and 0.5 eV for the third. By those, the first misses. Without GeO₂'s values, whose miss led us to change Ge's PAW file, the first group was 0.29 eV (26.6%) off, and the first misses. 49 more measured values have no calculated one. A measured peak's assignment to a bonding is itself often inferred, and some were measured on another shell, as Ga's and Ge's 3d. Of the shifts in the first two groups, O's 12 were 0.50 eV (32.1%) off; W's 3 were 0.08 eV (22%) off, too small. As a test of the frozen core, HSE06's shifts between gas molecules were set against all-electron ΔSCF in PySCF: O 1s was, on average over 15 shifts, 0.02 eV (1%) off; W 4f was, in one shift, 0.20 eV (5%) too large; Zr 3d was, in one shift, 0.09 eV (4%) too large. The oxide's binding energies include this model's interface dipole, and are probably too high: against 18 measurements, such stacks' barriers for electrons in our DFT code's HSE06 were 0.8 eV off on average (25%) with oxidised interfaces and 1.3 eV (42%) with stoichiometric ones, mostly too low. In r²SCAN, in two stacks on Ru, a 4 × 4 mesh of k-points lowered the metal's line by 0.12 to 0.13 eV, which can be most of a metal atom's shift, and six of the oxide's by up to 0.06 eV (6% of a shift of 1 eV). In four stacks, twice the area moved eight of the oxide's lines by −0.07 to +0.12 eV. It raised most those whose hole draws part of an electron into the oxide, as happens where the barrier is low. ", "notes": ["With the defect, the added O275 has taken the site of O263, which has moved by 1.9 Å; 5 bonds beyond the defect's own atoms have formed or broken, so the changes include a rearrangement of the stack.", "No value is given where the hole and its periodic images pull an empty level of the oxide down to the Fermi level, and so draw electrons from the metal, which sudden photoemission need not do. That is so in r²SCAN, LAK and PBEsol for Zr212 in the clean stack.", "A hole within 3.5 Å of the metal can take much of an electron from it. Its value is then that of this well-screened state, which lies up to about 1 eV under the poorly screened one, may hold only part of the line's intensity, and doesn't count in a mean line. That is so in r²SCAN, LAK and PBEsol for Zr94 in the clean stack, Zr96 in the clean stack, Zr89 in the clean stack and Zr89 with the defect."], "conventions": "A shift is positive where the binding energy is higher, and counts from a layer's mean line in the clean stack: O 1s and Zr 3d from that of the orthorhombic Hf₀.₅Zr₀.₅O₂ and W 4f from that of the electrode. A mean line is that of the layer's regular inner atoms, with their mean initial state and the mean screening of up to three of them. In the oxide they are those 3 to 5.5 Å from the metal, which screens them more than it would a thick film, and so unevenly that this zero is uncertain by a few tenths of an eV. A shift's initial-state part is that of the core's Kohn–Sham level in the ground state, and its final-state part is the rest, which comes from how the hole is screened. Each binding energy is calculated as a difference from the same line in a gas, and put on an absolute scale by the measured O 1s at 539.9 eV in H₂O (as given in Huang, J. Chem. Theory Comput., 20, 7990, 2024) and W 4f₇/₂ at 37.92 eV in W(CO)₆ (as given in Chen, Lawrence Berkeley Laboratory preprint LBL-11443, 1980). A shift uses no measured value. Bader charges are our DFT code's, in r²SCAN, without the hole. Atoms keep their numbers in the clean stack. A depth counts from the plane that divides two layers, which an interface's own atoms can lie on either side of. Added atoms follow the last. A change is an atom's binding energy with the defect, less its own in the clean stack. Places in Å count from the defect's centre, with z across the layers.", "mean_lines_of_the_clean_stack": [{"line": "W 4f", "layer": "electrode", "inner_atoms": 26, "of_which_a_hole_counts_in_the_mean": 1, "shift_eV": "the zero", "W 4f₇/₂ binding energy from the Fermi level, eV": {"r²SCAN": 30.98, "LAK": 31.03, "PBEsol": 31.05}, "standard_deviation_of_their_initial_state_shifts_in_PBEsol_eV": 0.02}, {"line": "Zr 3d", "layer": "orthorhombic Hf₀.₅Zr₀.₅O₂", "inner_atoms": 5, "of_which_a_hole_counts_in_the_mean": 0, "shift_eV": "the zero", "standard_deviation_of_their_initial_state_shifts_in_PBEsol_eV": 0.2}, {"line": "O 1s", "layer": "orthorhombic Hf₀.₅Zr₀.₅O₂", "inner_atoms": 40, "of_which_a_hole_counts_in_the_mean": 3, "shift_eV": "the zero", "O 1s binding energy from the Fermi level, eV": {"r²SCAN": 530.7, "LAK": 530.65, "PBEsol": 530.83}, "standard_deviation_of_their_initial_state_shifts_in_PBEsol_eV": 0.27, "part of the line that is screening by the other layers, in the continuum model, eV": -0.27}], "the_same_atoms_in_the_clean_stack": [{"atom": "W72", "place": "in the electrode's outer plane at interface 1", "bonds_angstrom": {"O263": 1.992, "W60": 2.626, "W61": 2.641, "W56": 2.656, "W57": 2.715, "W46": 3.069, "W71": 3.145, "W73": 3.219, "W68": 3.382, "W76": 3.42}, "bader_charge": 0.43, "W 4f shift, eV": {"r²SCAN": 0.05, "LAK": 0.06, "PBEsol": 0.01}, "parts_of_PBEsol's_shift_eV": {"initial_state": 0.22, "final_state": -0.21}, "W 4f₇/₂ binding energy from the Fermi level, eV": {"r²SCAN": 31.03, "LAK": 31.1, "PBEsol": 31.06}}, {"atom": "Zr89", "place": "2.6 Å into the orthorhombic Hf₀.₅Zr₀.₅O₂ from the electrode's outer plane at interface 1", "bonds_angstrom": {"O87": 2.038, "O260": 2.099, "O104": 2.152, "O262": 2.176, "O263": 2.275, "O109": 2.279, "O99": 2.338}, "bader_charge": 2.64, "Zr 3d binding energy from the Fermi level, less that of gaseous ZrF₄ from the vacuum, eV": {"r²SCAN": -9.28, "LAK": -9.16, "PBEsol": -9.26}, "its_gain_of_electrons_with_the_hole_in_r²SCAN": 0.82}, {"atom": "O108", "place": "4.1 Å into the orthorhombic Hf₀.₅Zr₀.₅O₂ from the electrode's outer plane at interface 1", "bonds_angstrom": {"Zr90": 2.029, "Hf126": 2.131, "Hf128": 2.233, "Zr95": 2.333}, "bader_charge": -1.36, "O 1s shift, eV": {"r²SCAN": 0.47, "LAK": 0.47, "PBEsol": 0.43}, "parts_of_PBEsol's_shift_eV": {"initial_state": 0.41, "final_state": 0.02}, "O 1s binding energy from the Fermi level, eV": {"r²SCAN": 531.17, "LAK": 531.12, "PBEsol": 531.26}, "its_gain_of_electrons_with_the_hole_in_r²SCAN": 0.0}], "with_the_defect": [{"place": "1.9 Å into the orthorhombic Hf₀.₅Zr₀.₅O₂ from the electrode's outer plane at interface 1", "new_bonds_angstrom": {"W68–O263": 2.24, "W69–O79": 2.29, "W72–O275": 2.07, "Zr89–O275": 2.06, "Zr90–O275": 2.04, "Zr91–O263": 2.11}, "broken_bonds_angstrom": {"Zr89–O263": 4.05, "Zr90–O109": 3.22}, "atoms_with_a_hole": [{"atom": "O275", "which": "added", "place": "1.9 Å into the orthorhombic Hf₀.₅Zr₀.₅O₂ from the electrode's outer plane at interface 1", "bonds_angstrom": {"Zr90": 2.045, "Zr89": 2.064, "W72": 2.071}, "bond_angles_degrees": [96, 122, 136], "bader_charge": -1.28, "O 1s shift, eV": {"r²SCAN": -0.56, "LAK": -0.6, "PBEsol": -0.49}, "parts_of_PBEsol's_shift_eV": {"initial_state": -0.06, "final_state": -0.43}, "O 1s binding energy from the Fermi level, eV": {"r²SCAN": 530.14, "LAK": 530.05, "PBEsol": 530.34}, "its_gain_of_electrons_with_the_hole_in_r²SCAN": -0.02}, {"atom": "W72", "which": "bonded to the added O", "place": "in the electrode's outer plane at interface 1", "bonds_angstrom": {"O263": 2.047, "O275": 2.071, "W57": 2.689, "W56": 2.767, "W61": 2.799, "W60": 2.936, "W73": 2.956, "W46": 3.234}, "bader_charge": 0.83, "W 4f shift, eV": {"r²SCAN": 0.45, "LAK": 0.46, "PBEsol": 0.43}, "parts_of_PBEsol's_shift_eV": {"initial_state": 0.63, "final_state": -0.2}, "W 4f₇/₂ binding energy from the Fermi level, eV": {"r²SCAN": 31.43, "LAK": 31.5, "PBEsol": 31.47}, "change_eV": {"r²SCAN": 0.41, "LAK": 0.4, "PBEsol": 0.41}, "parts_of_PBEsol's_change_eV": {"initial_state": 0.41, "final_state": 0.0}}, {"atom": "Zr89", "which": "bonded to the added O", "place": "2.7 Å into the orthorhombic Hf₀.₅Zr₀.₅O₂ from the electrode's outer plane at interface 1", "bonds_angstrom": {"O275": 2.064, "O87": 2.085, "O260": 2.093, "O104": 2.164, "O109": 2.245, "O262": 2.255, "O99": 2.278}, "bader_charge": 2.67, "Zr 3d binding energy from the Fermi level, less that of gaseous ZrF₄ from the vacuum, eV": {"r²SCAN": -9.34, "LAK": -9.2, "PBEsol": -9.33}, "its_gain_of_electrons_with_the_hole_in_r²SCAN": 0.68, "change_eV": {"r²SCAN": -0.06, "LAK": -0.04, "PBEsol": -0.07}, "parts_of_PBEsol's_change_eV": {"initial_state": -0.31, "final_state": 0.24}}, {"atom": "O108", "which": "3.2 Å from the defect's centre", "place": "4.0 Å into the orthorhombic Hf₀.₅Zr₀.₅O₂ from the electrode's outer plane at interface 1", "bonds_angstrom": {"Hf126": 2.125, "Zr90": 2.196, "Hf128": 2.23, "Zr95": 2.33}, "bader_charge": -1.38, "O 1s shift, eV": {"r²SCAN": -0.06, "LAK": -0.09, "PBEsol": -0.06}, "parts_of_PBEsol's_shift_eV": {"initial_state": -0.01, "final_state": -0.05}, "O 1s binding energy from the Fermi level, eV": {"r²SCAN": 530.64, "LAK": 530.56, "PBEsol": 530.77}, "its_gain_of_electrons_with_the_hole_in_r²SCAN": 0.0, "change_eV": {"r²SCAN": -0.53, "LAK": -0.55, "PBEsol": -0.49}, "parts_of_PBEsol's_change_eV": {"initial_state": -0.43, "final_state": -0.06}}], "near_atoms_angstrom": {"O275": [0.0, 0.0, 0.0], "Zr90": [-0.7, 1.77, 0.75], "Zr89": [0.7, -1.78, 0.78], "W72": [0.71, 0.79, -1.78], "O263": [1.29, 2.08, -0.3], "O87": [-1.18, -2.3, 0.04], "O262": [2.51, -0.87, -0.21], "O109": [-0.1, -0.78, 2.63], "O259": [-2.53, 1.3, -0.4], "O110": [0.81, 1.88, 2.39], "W76": [-1.24, -2.23, -1.94], "O108": [-2.19, 0.95, 2.14], "O104": [2.28, -1.46, 2.22], "W73": [-1.79, 2.36, -1.98], "O79": [-0.98, 3.52, -0.44], "W61": [-1.43, 0.14, -3.47], "Hf121": [1.6, 0.19, 3.4]}, "PBEsol's initial-state changes of the near atoms' lines, with no hole, eV": {"Zr90 3d": -0.29, "Zr89 3d": -0.31, "W72 4f": 0.41, "O263 1s": -0.04, "O87 1s": -0.32, "O262 1s": -0.06, "O109 1s": -0.38, "O259 1s": -0.09, "O110 1s": -0.4, "W76 4f": 0.03, "O108 1s": -0.43, "O104 1s": -0.23, "W73 4f": -0.22, "O79 1s": 0.18, "W61 4f": -0.07, "Hf121 4f": -0.26}}], "agreement_of_the_functionals_on_the_changes": {"margin": 0.1, "all methods": {"on_each_atom's_sign": {"agree": 2, "disagree": 0, "too_close_to_tell": 1}, "on_each_pair's_order": {"agree": 3, "disagree": 0}}, "LAK against r²SCAN": {"on_each_atom's_sign": {"agree": 2, "disagree": 0, "too_close_to_tell": 1}, "on_each_pair's_order": {"agree": 3, "disagree": 0}, "mean_difference": -0.00333, "mean_absolute_difference_as_percent_of_the_mean_size": 5.0, "mean_absolute_difference_in_changes_between_atoms_as_percent_of_their_mean_size": 4.3}, "PBEsol against r²SCAN": {"on_each_atom's_sign": {"agree": 2, "disagree": 0, "too_close_to_tell": 1}, "on_each_pair's_order": {"agree": 3, "disagree": 0}, "mean_difference": 0.01, "mean_absolute_difference_as_percent_of_the_mean_size": 5.0, "mean_absolute_difference_in_changes_between_atoms_as_percent_of_their_mean_size": 5.3}}, "median minutes for one hole on 32 CPUs, with each functional starting from the last one's orbitals": {"PBEsol": 14.8, "r²SCAN": 13.5, "LAK": 12.9}, "run_times": ["single points of the ground state in VASP, in PBEsol, then r²SCAN, then LAK, 2 runs (274 to 275 atoms): 2,642 to 3,254 s each on 32 vCPUs (AMD EPYC).", "single points with a core hole in VASP, in PBEsol, then r²SCAN, then LAK, 14 runs (274 to 275 atoms): 1,632 to 7,012 s each on 32 vCPUs (AMD EPYC, Intel Xeon)."]}